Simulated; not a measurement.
{"formula": "CaNi2Si", "space_group": "Cmcm", "property": "relaxed structure and formation energy", "method": {"name": "r²SCAN", "program": "dft", "known_error": "On alloys and other crystals with few anions or none in our tests, it missed measured formation enthalpies by 0.05 eV per atom and volumes by 1.5% on average. Its competing phases and elements may have used any of our builds. Put on one zero, their energies agreed within 0.13 meV per atom in nine of ten, but about one magnetic run in fifty ended in another state."}, "notes": ["A learned potential took the relaxation's first steps, and DFT finished it. No distortion of lower symmetry was looked for, except any that an order of spins or orbitals brings, so the crystal may be unstable against one.", "The hull is built from a list of measured and predicted phases of these elements, in the same method. Most of those were relaxed by a learned potential and then loosely by DFT, which in a few left the potential's cell as it was.", "In our tests the cohesive energies of 22 transition metals missed by 0.4 eV per atom on average, and a compound carries its elements' errors in proportion.", "The states at the Fermi level are averaged over about 0.1 eV.", "The formation energy is relative to fcc Ca, ferromagnetic fcc Ni and diamond Si."], "caution": "Some of these results are doubtful; see the notes after them.", "values": {"formation_energy_eV_per_atom": -0.507, "energy_above_hull_meV_per_atom": 39, "cohesive_energy_eV_per_atom": 4.52, "band_gap_eV": 0.0, "states_at_fermi_level_per_eV_per_atom": 0.37, "unenhanced_sommerfeld_coefficient_mJ_per_K2_per_mol_of_atoms": 0.87, "density_g_per_cm3": 4.62, "volume_Å3_per_atom": 16.68, "magnetic_order": "none", "dimensions_of_bonding": 3, "is_polar": false, "nearest_neighbours_Å": {"Ni–Si": 2.28, "Ca–Si": 2.95}, "neighbours": {"Ca": "3 Si (1 at 2.95 and 2 at 3.05 Å), 10 Ni (2 at 2.98, 4 at 3.12 and 4 at 3.46 Å) and 4 Ca (2 at 3.53 and 2 at 3.80 Å) [2 more Si at 3.69 Å]", "Ni": "3 Si (2 at 2.28 and 1 at 2.31 Å), 3 Ni (1 at 2.44 and 2 at 2.49 Å) and 5 Ca (1 at 2.98, 2 at 3.12 and 2 at 3.46 Å)", "Si": "6 Ni (4 at 2.28 and 2 at 2.31 Å) and 3 Ca (1 at 2.95 and 2 at 3.05 Å)"}, "shortest_distances_of_other_pairs_Å": {"Si–Si": 3.8}, "lowest_mixture_of_other_formulas": [{"formula": "Ca2Ni7Si3", "space_group": "Cm", "share_of_atoms": 0.429, "formation_energy_eV_per_atom": -0.518, "structure_is_from": "our own calculations"}, {"formula": "Ca3Ni4Si2", "space_group": "C2/m", "share_of_atoms": 0.321, "formation_energy_eV_per_atom": -0.485, "structure_is_from": "Alexandria"}, {"formula": "Ca2Ni3Si2", "space_group": "Pmma", "share_of_atoms": 0.25, "formation_energy_eV_per_atom": -0.559, "structure_is_by_analogy": true}], "energy_above_that_mixture_meV_per_atom": 10}, "measured": ["Measured on CaSiNi2 (P63/mmc): volume 17.16 Å³/atom (diffraction)."], "structure": {"cell": {"a": 3.802, "b": 10.669, "c": 6.581}, "sites": [["Ca", "4c", 0, 0.0595, 0.25], ["Ni", "8f", 0, 0.3139, 0.0645], ["Si", "4c", 0, 0.783, 0.25]], "relaxed_in": "r²SCAN", "before_relaxation": {"source": "a calculated one from the Alexandria database", "space_group": "Cmcm", "cell": {"a": 3.845, "b": 10.671, "c": 6.607}, "sites": [["Ca", "4c", 0, 0.0603, 0.25], ["Ni", "8f", 0, 0.3167, 0.0636], ["Si", "4c", 0, 0.7834, 0.25]]}}, "notes_on_the_results": {"notes": ["The crystal lies 39 meV per atom above another structure of this formula, a measured one (COD 1534602) in space group P6_3/mmc. That structure has a formation energy of −0.546 eV per atom and 16.8 Å³ per atom, and is listed with 8 atoms in its primitive cell. On its own mesh of k-points, that structure's gap is zero in r²SCAN.", "No lower state came from starting with parallel spins."]}, "run_times": {"relaxation_and_ground_state": ["The learned potential PET-OMat, first guess at the structure, which DFT may not use (8 atoms): 9 s on 4 vCPUs (Intel Xeon).", "r²SCAN single point, 5 runs (8 atoms): from 11 s (240 k-points, light settings) to 27 s (240 k-points, spin-polarised, light settings) on 4 vCPUs (Intel Xeon), summing to 98 s.", "r²SCAN relaxation (8 atoms, 300 k-points, 7 steps): 8 s on 16 vCPUs (Intel Xeon).", "r²SCAN single point with band energies (8 atoms, 320 k-points, bands at 284 k-points): 10 s on 16 vCPUs (Intel Xeon).", "Together these used 12 vCPU-minutes."]}}